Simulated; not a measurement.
{"title": "Cl* + H* → HCl(g), with both atoms from the first of two neighbouring top atoms that aren't dimerised (GeH–Cl and GeH–H) on otherwise H-covered Ge(001)-2×1, strained by +1.5% in its plane", "sort": "recombinative desorption", "process": "epitaxy on Ge from the vapour, or its doping, pretreatment or contamination", "equation": "Cl* + H* → HCl(g)", "surface": "H-covered Ge(001)-2×1, strained by +1.5% in its plane: rows of dimers, of which one in eight is opened into two units like those of the dihydride. Each dangling bond bears H, except at the reacting site. The site is two neighbouring top atoms that aren't dimerised (Ge and Ge), of which the first bears Cl and the second H. Each also has an outer H. In this step both atoms leave the first. A later move of H from the second, which would give a monohydride dimer, wasn't sought. In the equation, * marks a group on the surface.", "series": [{"series": "recombinative desorption, as the site changes (reaction: Cl* + H* → HCl(g); crystal: Ge; face: (001)-2×1; cover of the other sites: H; strain: strained by +1.5% in its plane)", "what_changes": "the site", "here": "with both atoms from the first of two neighbouring top atoms that aren't dimerised (GeH–Cl and GeH–H)"}, {"series": "recombinative desorption, as the strain changes (reaction: Cl* + H* → HCl(g); crystal: Ge; face: (001)-2×1; cover of the other sites: H; with both atoms from the first of two neighbouring top atoms that aren't dimerised (GeH–Cl and GeH–H))", "what_changes": "the strain", "here": "strained by +1.5% in its plane"}, {"series": "recombinative desorption, as the crystal changes (reaction: Cl* + H* → HCl(g); face: (001)-2×1; cover of the other sites: H; site: two neighbouring top atoms that aren't dimerised, of which only the first reacts; strain: strained by +1.5% in its plane)", "what_changes": "the crystal", "here": "Ge, with both atoms from the first of two neighbouring top atoms that aren't dimerised (GeH–Cl and GeH–H)"}, {"series": "recombinative desorption, as the reaction changes (crystal: Ge; face: (001)-2×1; cover of the other sites: H; site: two neighbouring top atoms that aren't dimerised, of which only the first reacts; strain: strained by +1.5% in its plane)", "what_changes": "the reaction", "here": "Cl* + H* → HCl(g), with both atoms from the first of two neighbouring top atoms that aren't dimerised (GeH–Cl and GeH–H)"}], "method": {"slab": "The slab has 7 atomic layers, and was built, before its strain, at the bulk's r²SCAN+rVV10 lattice constants. Its lowest two layers are held, as is the underside's ending of H. The top's reconstruction and cover were chosen, and weren't tested against others. For this record DFT relaxed all but the 64 held atoms of the slab's 162 (Ge₁₁₂H₄₉Cl), in a periodic cell of 16.24 by 16.24 Å at 90° (2.64 nm²) that is 25 Å high.", "dft": "Plane-wave PAW DFT in our DFT code, with a cutoff of 510 eV (around which the plane waves fade out), the single k-point (0.25, 0.25), Gaussian smearing of 0.02 eV and a dipole correction. Each gas is one molecule in a box, at the same cutoff. Structures were converged on r²SCAN+rVV10's own forces, to 0.03 eV/Å unless a doubt says otherwise, by our optimiser, in which a learned potential only chooses the next point. Each energy is then a single point with a search for lower electronic states, magnetic ones included. The values in HSE06-D3(BJ), rev-vdW-DF2, RPBE and ωB97M-V are such single points on r²SCAN+rVV10's structures, and not those methods' own minima or saddles. RPBE has no dispersion term, so can put a state that dispersion binds, as it does a large adsorbed molecule, far too high.", "search": "Paths were searched with the potential PET-MAD (PET-MAD-S 1.6, learned from r²SCAN without spin), with D3(BJ) added. From 1 choice of reacting atoms it relaxed 96 poses with the bonds half made, tried to climb from 2 of them to saddles, and drove the bonds from 10 other starts, and found 11 paths, repeats included. One of the lowest paths was then tried in DFT. Each saddle has a negative curvature in DFT, and was followed down on both sides. A lower path, or another reaction altogether, may exist.", "clusters": "A value “on a cluster” is the slab's in ωB97M-V, plus the named method's less ωB97M-V's on H11ClGe4, which is cut from each structure around the reacting atoms, with H on its 8 cut bonds. A gas is its own cluster. Those runs are our DFT code's, all-electron and scalar-relativistic, with the functionals in x2c-TZVPPall with added diffuse functions, and with no counterpoise correction. CCSD(T) is on restricted Hartree–Fock orbitals, with a frozen core and frozen natural orbitals, in x2c-TZVPPall, and MP2 adds the step to x2c-QZVPPall with diffuse functions, without extrapolating. Whatever the cluster leaves out, such as most of a molecule's binding by dispersion, stays the hybrid's. As a test of the cut, the change from r²SCAN+rVV10 to ωB97M-V in the barrier differs by 0.07 eV between cluster and slab, or 4% of that value.", "zero_point_terms": "They are harmonic, from the vibrations of 6 atoms at and around the reacting bonds, with all the others held. Each is for r²SCAN+rVV10's own states, and needn't suit a method whose value is between others.", "warnings": "The optimiser's points go through the program's interface for dynamics, which can warn of a trajectory's energy whenever the search jumps to an unrelated structure. A real change of electronic state at a given structure shows against its single point, and is then listed as a doubt."}, "known_errors": ["This sort of step missed our check against measurements. Against 6 measured barriers to the desorption of H₂ from Si, Ge and diamond, and of HCl and HBr from Ge, with zero-point terms added and the lowest of our mechanisms for each, r²SCAN+rVV10 was off by 0.33 eV on average (15% of their mean size), and too high in 4. On the same structures the error was 0.34 eV (15%) in HSE06-D3(BJ), 0.43 eV (19%) in rev-vdW-DF2, 0.49 eV (21%) in RPBE. Of 8 differences over 0.3 eV between those cases, r²SCAN+rVV10 had the right sign in 8, and was off by 0.63 eV (39%) on average. Most of the references rest on desorption peaks with an assumed prefactor, and are uncertain by about 15%. The largest misses, on diamond, are each for one mechanism. ", "In 94 random steps of this kind, a second search with two to four times the tries found a path more than 0.1 eV lower, or one with no barrier, in 6, where barriers averaged 1.0 eV. Six slower ones hadn't ended, and neither search can find a mechanism that wasn't among its routes.", "On our structures, mostly of non-metals, VASP's single points repeated 133 of r²SCAN+rVV10's barriers to 0.008 eV on average (1% of their mean size), and 159 reaction energies to 0.012 eV (1%). A finer k-mesh moved such values by under 0.01 eV on average (under 1%), and by 0.17 eV at most.", "Energies are electronic ones, extrapolated to no smearing, with no zero-point, thermal or entropy terms and no spin–orbit coupling. They hold for this slab and coverage, and the slab's size wasn't varied for this case."], "reacting_bonds": {"site_and_mechanism": "both atoms leave one Ge atom", "bonds_to_form": ["H145–Cl162"], "bonds_to_break": ["Ge11–H145"], "bonds_free_to_break_or_stay": ["Ge11–Cl162"]}, "outcome": "One saddle was found on the path.", "values": [{"quantity": "barrier", "definition": "The energy of the saddle less that of the surface before the step.", "eV": {"r²SCAN+rVV10": 1.93, "CCSD(T) on a cluster": 2.19, "HSE06-D3(BJ)": 2.02, "rev-vdW-DF2": 1.68, "RPBE": 1.64, "ωB97M-V": 2.23}, "agreement": "The slab's 4 methods with dispersion span 0.55 eV, or 28% of r²SCAN+rVV10's value.", "zero_point_term_to_add_eV": {"r²SCAN+rVV10": -0.1}}, {"quantity": "reverse barrier", "definition": "The energy of the saddle less that of the path's end.", "eV": {"r²SCAN+rVV10": 0.65, "CCSD(T) on a cluster": 0.74, "HSE06-D3(BJ)": 0.75, "rev-vdW-DF2": 0.67, "RPBE": 0.71, "ωB97M-V": 0.78}, "agreement": "The slab's 4 methods with dispersion span 0.13 eV, or 20% of r²SCAN+rVV10's value.", "zero_point_term_to_add_eV": {"r²SCAN+rVV10": -0.04}}, {"quantity": "reaction energy", "definition": "The energy of the products apart less that of the surface before the step. It's negative where the step releases energy. The surface after was relaxed from this path's end, and may not be in its lowest form.", "eV": {"r²SCAN+rVV10": 1.53, "CCSD(T) on a cluster": 1.65, "HSE06-D3(BJ)": 1.53, "rev-vdW-DF2": 1.21, "RPBE": 0.89, "ωB97M-V": 1.66}, "agreement": "The slab's 4 methods with dispersion agree on the sign, and span 0.45 eV, or 29% of r²SCAN+rVV10's value. RPBE, without dispersion, has the same sign as r²SCAN+rVV10.", "zero_point_term_to_add_eV": {"r²SCAN+rVV10": -0.09}}, {"quantity": "reaction energy before anything leaves", "definition": "The energy of the path's end less that of the surface before the step.", "eV": {"r²SCAN+rVV10": 1.28, "CCSD(T) on a cluster": 1.46, "HSE06-D3(BJ)": 1.26, "rev-vdW-DF2": 1.01, "RPBE": 0.93, "ωB97M-V": 1.46}, "agreement": "The slab's 4 methods with dispersion agree on the sign, and span 0.45 eV, or 35% of r²SCAN+rVV10's value. RPBE, without dispersion, has the same sign as r²SCAN+rVV10.", "zero_point_term_to_add_eV": {"r²SCAN+rVV10": -0.07}}, {"quantity": "desorption energy of what leaves", "definition": "The energy of the products apart less that of the path's end. It includes the surface's relaxation afterwards, and no barrier to it was searched for.", "eV": {"r²SCAN+rVV10": 0.25, "CCSD(T) on a cluster": 0.19, "HSE06-D3(BJ)": 0.27, "rev-vdW-DF2": 0.2, "RPBE": -0.04, "ωB97M-V": 0.2}, "agreement": "The slab's 4 methods with dispersion agree on the sign, and span 0.07 eV, or 28% of r²SCAN+rVV10's value. RPBE, without dispersion, has the opposite sign to r²SCAN+rVV10.", "zero_point_term_to_add_eV": {"r²SCAN+rVV10": -0.03}}], "rate_constants": {"about": "log₁₀ of rates in s⁻¹ over one saddle at one site, by harmonic transition-state theory. Each takes its method's energies, and r²SCAN+rVV10's quantum vibrations of the atoms that the zero-point terms cover, with those under 50 cm⁻¹ raised to that. The spread is that of the methods with dispersion. It isn't the whole error, since tunnelling, other paths, anharmonic motion and the other atoms' entropy are left out. None is given where a barrier is too low for the theory, or from a molecule that the method binds by under 3kT. They haven't been checked against measurements, and aren't rates of growth or etching.", "tables": [{"of": "From the surface before the step over the saddle.", "rates": [{"celsius": 300, "log10_per_second": {"r²SCAN+rVV10": -2.7, "CCSD(T) on a cluster": -4.9, "HSE06-D3(BJ)": -3.4, "rev-vdW-DF2": -0.4, "RPBE": -0.1, "ωB97M-V": -5.3}, "spread_in_decades": 4.9}, {"celsius": 400, "log10_per_second": {"r²SCAN+rVV10": -0.2, "CCSD(T) on a cluster": -2.1, "HSE06-D3(BJ)": -0.8, "rev-vdW-DF2": 1.7, "RPBE": 2.0, "ωB97M-V": -2.4}, "spread_in_decades": 4.1}, {"celsius": 500, "log10_per_second": {"r²SCAN+rVV10": 1.6, "CCSD(T) on a cluster": -0.1, "HSE06-D3(BJ)": 1.1, "rev-vdW-DF2": 3.3, "RPBE": 3.5, "ωB97M-V": -0.3}, "spread_in_decades": 3.6}]}, {"of": "Backwards from the path's end over the saddle. The molecule can desorb instead, so this doesn't rank gases by how readily they react.", "rates": [{"celsius": 300, "log10_per_second": {"r²SCAN+rVV10": 7.1, "CCSD(T) on a cluster": 6.3, "HSE06-D3(BJ)": 6.2, "rev-vdW-DF2": 6.9, "RPBE": null, "ωB97M-V": 6.0}, "spread_in_decades": 1.1}, {"celsius": 400, "log10_per_second": {"r²SCAN+rVV10": 7.9, "CCSD(T) on a cluster": null, "HSE06-D3(BJ)": 7.1, "rev-vdW-DF2": null, "RPBE": null, "ωB97M-V": null}}, {"celsius": 500, "log10_per_second": {"r²SCAN+rVV10": 8.5, "CCSD(T) on a cluster": null, "HSE06-D3(BJ)": 7.9, "rev-vdW-DF2": null, "RPBE": null, "ωB97M-V": null}}]}]}, "states": {"about": "All of these are r²SCAN+rVV10's, unless a key names another method. An atom's number is its place in the cell, and a bonded neighbour is any atom within about 1.3 times the sum of the covalent radii, which at a saddle can be a mere contact. Energies count from the surface before the step, with any arriving gas far away. An imaginary wavenumber is from DFT's curvature along a direction that the optimiser's model gave, so its size is a lower limit. Stiff vibrations are the harmonic ones above 1300 cm⁻¹, of the atoms around the reacting bonds alone. Bader's charges are left out where their basins were doubtful, and on a slab with covalent bonds between like atoms, where their signs can mislead. Löwdin's are on another scale, and are too positive by the electrons that their orbitals miss, as their mean shows. A slab's gap and edges are those of the whole thin slab at its k-points, surface states and underside included, so they aren't the material's own. Those points omit Γ, so they can overstate even the slab's gap, and serve only to compare states. Where a molecule has no bound empty level, its LUMO is a state of its box. The dipole is the whole cell's, and is positive where its positive end is on top.", "in_order": [{"state": "the surface before the step", "is": "a minimum", "energy_eV": 0.0, "lengths_Å": {"H145–Cl162": 2.92, "Ge11–H145": 1.55, "Ge11–Cl162": 2.19}, "stiff_vibrations_per_cm": [2024, 2118], "bonded_neighbours_Å": {"Ge11": "H145 1.55, Cl162 2.19, Ge23 2.46, Ge27 2.46", "H145": "Ge11 1.55", "Cl162": "Ge11 2.19"}, "loewdin_charges_e": {"Ge11": 0.38, "H145": -0.05, "Cl162": -0.27, "mean of all atoms": 0.03}, "gap_eV": {"r²SCAN+rVV10": 1.76, "HSE06-D3(BJ)": 2.15}, "band_edges_from_the_vacuum_eV": {"r²SCAN+rVV10": {"highest_filled": -5.32, "lowest_empty": -3.56}, "HSE06-D3(BJ)": {"highest_filled": -5.49, "lowest_empty": -3.34}}, "dipole_e_Å": -0.04}, {"state": "the path's start", "is": "a minimum", "energy_eV": 0.0, "lengths_Å": {"H145–Cl162": 2.93, "Ge11–H145": 1.54, "Ge11–Cl162": 2.19}}, {"state": "the saddle", "is": "a saddle", "energy_eV": 1.93, "lengths_Å": {"H145–Cl162": 1.56, "Ge11–H145": 1.72, "Ge11–Cl162": 2.67}, "angles_deg": {"Ge11–H145–Cl162": 109, "Ge11–Cl162–H145": 37}, "imaginary_wavenumber_per_cm": 661, "stiff_vibrations_per_cm": [1361, 2104], "bonded_neighbours_Å": {"Ge11": "H145 1.72, Ge23 2.47, Ge27 2.47, Cl162 2.67", "H145": "Cl162 1.56, Ge11 1.72", "Cl162": "H145 1.56, Ge11 2.67"}, "loewdin_charges_e": {"Ge11": 0.16, "H145": 0.16, "Cl162": -0.24, "mean of all atoms": 0.03}, "gap_eV": {"r²SCAN+rVV10": 1.56, "HSE06-D3(BJ)": 1.95}, "dipole_e_Å": -0.04}, {"state": "the path's end", "is": "a minimum", "energy_eV": 1.28, "lengths_Å": {"H145–Cl162": 1.31, "Ge11–H145": 2.36, "Ge11–Cl162": 3.61}, "stiff_vibrations_per_cm": [1607, 2418], "bonded_neighbours_Å": {"Ge11": "H161 1.80, Ge27 2.51, Ge23 2.52", "H145": "Cl162 1.31", "Cl162": "H145 1.31"}, "loewdin_charges_e": {"Ge11": 0.03, "H145": 0.22, "Cl162": -0.22, "mean of all atoms": 0.03}, "gap_eV": {"r²SCAN+rVV10": 1.47, "HSE06-D3(BJ)": 1.91}, "dipole_e_Å": -0.08, "other_bonds_since_the_reactants": "Ge11–H161 formed"}, {"state": "the surface after the step", "is": "a minimum", "stiff_vibrations_per_cm": [1574], "bonded_neighbours_Å": {"Ge11": "H161 1.82, Ge23 2.53, Ge27 2.53"}, "loewdin_charges_e": {"Ge11": 0.06, "mean of all atoms": 0.03}, "gap_eV": {"r²SCAN+rVV10": 1.47, "HSE06-D3(BJ)": 1.9}, "band_edges_from_the_vacuum_eV": {"r²SCAN+rVV10": {"highest_filled": -5.11, "lowest_empty": -3.64}, "HSE06-D3(BJ)": {"highest_filled": -5.27, "lowest_empty": -3.37}}, "dipole_e_Å": 0.14, "other_bonds_since_the_reactants": "Ge11–H161 formed"}, {"state": "the leaving gas", "is": "a molecule of HCl", "lengths_Å": {"H145–Cl162": 1.28}, "stiff_vibrations_per_cm": [2972], "bonded_neighbours_Å": {"H145": "Cl162 1.28", "Cl162": "H145 1.28"}, "loewdin_charges_e": {"H145": 0.28, "Cl162": -0.19, "mean of all atoms": 0.05}, "homo_lumo_gap_eV": {"r²SCAN+rVV10": 7.77, "HSE06-D3(BJ)": 8.29}}]}, "structures": {"about": "Positions in Å of the reacting groups and the atoms that hold them, with the vacuum along +z. The slab is periodic in its plane, so two bonded atoms may be printed a cell apart. The minima and saddles are r²SCAN+rVV10's.", "the path's start": "Ge11 7.84 8.12 15.26; Ge23 8.19 6.05 13.98; Ge27 8.19 10.19 13.98; H145 6.34 8.12 15.66; H161 11.54 8.12 16.61; Cl162 8.83 8.12 17.21", "the saddle": "Ge11 7.56 8.12 15.25; Ge23 8.21 6.09 14.00; Ge27 8.21 10.15 14.00; H145 7.43 8.12 16.97; H161 11.31 8.12 16.51; Cl162 8.86 8.12 17.59", "the path's end": "Ge11 8.40 8.13 15.59; Ge23 8.23 6.17 14.03; Ge27 8.22 10.08 14.02; H145 9.18 7.15 17.60; H161 10.20 8.15 15.55; Cl162 9.96 6.40 18.34"}, "run_times": ["relaxations with the learned potential PET-MAD and D3(BJ) (162 atoms): 30 s on 8 vCPUs (Intel Xeon).", "search for the step's paths with the learned potential PET-MAD and D3(BJ) (162 atoms): 2,163 s on 16 vCPUs (AMD EPYC).", "r²SCAN+rVV10 relaxation in our DFT code, with the learned potential PET-MAD choosing the steps, 2 runs (160 to 162 atoms): 117 to 140 s each on 16 vCPUs (AMD EPYC).", "r²SCAN+rVV10 single point in our DFT code, with a search for lower electronic states, 6 runs (160 to 162 atoms): 211 to 1,024 s each on 16 vCPUs (AMD EPYC).", "r²SCAN+rVV10 search for saddles and their ends in our DFT code, with the learned potential PET-MAD choosing the steps (162 atoms): 1,806 s on 16 vCPUs (AMD EPYC).", "r²SCAN+rVV10 relaxation of a molecule in our DFT code, with the learned potential PET-MAD choosing the steps (2 atoms): 17 s on 8 vCPUs (Intel Xeon).", "r²SCAN+rVV10 single point of a molecule in our DFT code, with a search for lower electronic states (2 atoms): 24 s on 8 vCPUs (AMD EPYC).", "rev-vdW-DF2 single point of a molecule in our DFT code, with a search for lower electronic states (2 atoms): 15 s on 8 vCPUs (AMD EPYC).", "RPBE single point of a molecule in our DFT code, with a search for lower electronic states (2 atoms): 9 s on 8 vCPUs (AMD EPYC).", "HSE06-D3(BJ) single point of a molecule in our DFT code, with a search for lower electronic states (2 atoms): 16 s on 8 vCPUs (AMD EPYC).", "ωB97M-V single point of a molecule in our DFT code, with a search for lower electronic states (2 atoms): 37 s on 8 vCPUs (AMD EPYC).", "rev-vdW-DF2 single point in our DFT code, with a search for lower electronic states (162 atoms): 169 s on 16 vCPUs (AMD EPYC).", "RPBE single point in our DFT code, with a search for lower electronic states (162 atoms): 191 s on 16 vCPUs (AMD EPYC).", "HSE06-D3(BJ) single point in our DFT code, with a search for lower electronic states (162 atoms): 35 s on one H200.", "ωB97M-V single point in our DFT code, with a search for lower electronic states (162 atoms): 101 s on one H200.", "rev-vdW-DF2 single points on 3 structures in our DFT code, with a search for lower electronic states (162 atoms): 506 s on 16 vCPUs (AMD EPYC).", "RPBE single points on 3 structures in our DFT code, with a search for lower electronic states (162 atoms): 453 s on 16 vCPUs (AMD EPYC).", "HSE06-D3(BJ) single points on 3 structures in our DFT code, with a search for lower electronic states (162 atoms): 103 s on one H200.", "ωB97M-V single points on 3 structures in our DFT code, with a search for lower electronic states (162 atoms): 359 s on one H200.", "r²SCAN+rVV10 force constants by finite differences in our DFT code, 4 runs (160 to 162 atoms): 680 to 1,443 s each on 16 vCPUs (AMD EPYC, Intel Xeon).", "r²SCAN+rVV10 force constants by finite differences in our DFT code (2 atoms): 31 s on 8 vCPUs (AMD EPYC).", "single points of a molecule or a capped cluster in HSE06-D3(BJ), ωB97M-V, r²SCAN+rVV10, in a triple-zeta basis, in our DFT code, 5 runs (2 to 16 atoms): 4 to 19 s each on 8 vCPUs (Intel Xeon).", "CCSD(T) of a molecule or a capped cluster in a triple-zeta basis, with MP2 in a quadruple-zeta one, in our DFT code, 4 runs (14 to 16 atoms): 39 to 68 s each on 16 vCPUs (AMD EPYC).", "CCSD(T) of a molecule or a capped cluster in a triple-zeta basis, with MP2 in a quadruple-zeta one, in our DFT code (2 atoms): 6 s on 8 vCPUs (Intel Xeon)."]}